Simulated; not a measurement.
{"formula": "Nd3Te4", "space_group": "I-43d", "property": "the band gap in the modified Becke–Johnson potential, a semilocal stand-in for a hybrid", "method": {"name": "the mBJ potential, starting from the crystal as relaxed in r²SCAN+rVV10", "program": "VASP 6.6.1", "run_in": "mBJ", "in_general": "Tran and Blaha's potential (2009) is made for gaps. It is self-consistent on the ground state's structure and magnetic order, without spin–orbit coupling. In our tests against measured gaps, it erred by 0.2 eV without bias for 29 common s–p semiconductors, where r²SCAN was 0.55 too low. mBJ averaged 0.7 too low for wide-gap insulators, 0.4 for empty d shells and 1.3 for copper(I). Open d shells can be far off. VASP gives the potential and its levels, and our own scripts find the band edges.", "caveats": ["The authors of mBJ fitted its two parameters to the measured band gaps of 23 solids, and this crystal may have been among them.", "Our PAW files hold the 4f electrons of Nd in the core, as those of a trivalent ion, so its 4f moments and levels are left out unless a method treats that shell by name."]}, "values": {"band_gap_in_mBJ_in_eV": 0, "excess_of_the_least_direct_gap_over_the_band_gap_in_mBJ_in_eV": null}, "structure": {"cell": {"a": 9.501}, "sites": [["Nd", "12a", 0.375, 0, 0.25], ["Te", "16c", 0.0743, 0.0743, 0.0743]], "relaxed_in": "r²SCAN+rVV10", "starting_structure": "a measured one from the Crystallography Open Database"}, "notes_on_the_results": {"notes": ["Band gap in mBJ, by VASP, on the structure that r²SCAN+rVV10 gave: none, so it is a metal.", "The potential's strength c, which follows from the cell's mean of |∇ρ|/ρ, is 1.17. Becke and Johnson's own potential has c = 1.", "Band gap in r²SCAN+rVV10 itself, by our DFT code in the ground state: none, so it is a metal."]}, "run_times": {"this_calculation": ["VASP, mBJ ground state and band-edge search (14 atoms, 4×4×4 k-mesh): 2.3 min on 16 vCPUs (Intel Xeon)."]}}